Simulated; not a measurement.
{"formula": "Ti2AlN", "space_group": "P6_3/mmc", "property": "surface energy and work function", "of": {"face": "(1 0 -1 1)", "terminations": ["N, with Al at 0.21 Å beneath it as cut", "Al, with Ti at 0.43 Å beneath it as cut"]}, "method": {"name": "r²SCAN on a slab", "program": "dft", "known_error": "In our r²SCAN tests, work functions were 0.2 eV too low on average and up to 0.7 (37 faces of 16 crystals), and five elements' mean surface energies within 21% of measurement; compounds' are untested."}, "notes": ["The surface stress is rough: in our test on one face of a metal, it went from 0.8 to 1.9 N/m with the mesh and the thickness.", "The cut breaks 26.7 Ti–Ti (2.90 to 2.98 Å), 12.1 Ti–N (2.08 Å), 9.7 Al–Al (2.98 Å) and 9.7 Ti–Al (2.82 Å) bonds per nm², for the two new faces together.", "The slab's two sides differ, so its energy and stress are their means, and any pair of numbers is in the order of the terminations.", "The slab is bare and stoichiometric. A learned potential (PET-OMat) chose its cut and starting positions, from which r²SCAN relaxed it, with its middle held. A reconstruction may have been missed, and no other thickness was tried."], "structure": {"cell": {"a": 2.977, "c": 13.607}, "sites": [["Ti", "4f", "1/3", "2/3", 0.5857], ["Al", "2c", "1/3", "2/3", 0.25], ["N", "2a", 0, 0, 0]], "relaxed_in": "r²SCAN", "starting_structure": "a calculated one from the Materials Project", "slab": {"atoms": 40, "thickness_A": 12.7, "surface_cell": {"a": 2.98, "b": 13.93, "gamma": 83.9}}}, "values": {"mean_surface_energy_J_per_m2": 2.14, "work_function_eV": [4.39, 3.93], "mean_tensile_surface_stress_averaged_over_directions_N_per_m": 1.0, "outer_atoms_move_out_from_slab_middle_A": [{"N": -0.21}, {"Al": -0.19}]}, "ground_state": {"method": "r²SCAN", "program": "dft", "energy_above_hull_meV_per_atom": 0, "magnetic_order": "none"}, "notes_on_the_results": {"notes": ["Another cut of this face gives 2.11 J/m²."]}, "run_times": {"this_property": ["The learned potential PET-OMat, first guess at the structure, which DFT may not use (8 atoms): 10 s on 4 vCPUs (AMD EPYC).", "The learned potential PET-OMat, screening and relaxations of candidate slabs, 3 runs (at most 112 atoms): from 17 s (1 face) to 2.0 min (13 faces) on 16 vCPUs (Intel Xeon), summing to 3.0 min.", "r²SCAN relaxation in a fixed cell (8 atoms, 169 k-points, cell with vacuum, 5 steps): 32 s on 4 vCPUs (AMD EPYC).", "r²SCAN relaxation in a fixed cell, 4 runs (cell with vacuum): from 2.9 min (32 atoms, 39 k-points, 5 steps) to 20 min (80 atoms, 21 k-points, 6 steps) on 16 vCPUs, summing to 34 min.", "r²SCAN single point, 4 runs (8 atoms): from 9 s (1,805 k-points) to 81 s (1,976 k-points) on 4 vCPUs (AMD EPYC), summing to 2.9 min.", "r²SCAN single point, 6 runs: from 32 s (16 atoms, 1,040 k-points) to 7.1 min (80 atoms, 40 k-points, cell with vacuum) on 16 vCPUs (AMD EPYC), summing to 14 min.", "Together these used 14 vCPU-hours.", "These runs were for 5 cuts of its faces together."]}}